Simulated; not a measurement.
{"formula": "SbAsS3", "space_group": "Pnma", "property": "Raman spectrum", "method": {"name": "harmonic modes at Γ, from force constants by displacements in r²SCAN+rVV10, and Born charges and Raman tensors by perturbation theory in r²SCAN, with Placzek's formula for a powder's areas at 532 nm and 300 K, off resonance", "program": "The DFT code, with our own scripts for the modes, their symmetries and their areas", "known_error": "In our tests on 40 insulators, half of 110 measured Raman lines were met within 1.4%, and nine in ten within 7%; none of those crystals had an imaginary mode at Γ."}, "notes": ["Strongest means of largest area. Widths aren't calculated, and a narrow line may stand taller.", "Only a few kinds of bond are examined in naming a mode's motion, so it may also stretch others.", "Wavevectors q are in the reciprocal axes of the conventional cell.", "The values leave out spin–orbit coupling.", "The remaining notes are on the crystal's structure and ground state.", "The gap in r²SCAN+rVV10 is typically 20 to 30% too narrow, by our tests."], "caution": "Some of these results are doubtful; see the notes after them.", "values": {"lines_allowed_by_symmetry": 30, "strongest_line_cm-1": null, "strongest_line_percent_of_area": null, "strongest_line_efficiency_1e-9_per_cm_per_sr": null, "total_efficiency_1e-9_per_cm_per_sr": null, "lines": [{"frequency_cm-1": 33, "symmetry": "B1g", "area_percent_of_strongest": null, "kinetic_energy_and_motion": "As 96%"}, {"frequency_cm-1": 36, "symmetry": "B3g", "area_percent_of_strongest": null, "kinetic_energy_and_motion": "As 96%"}, {"frequency_cm-1": 43, "symmetry": "B2g", "area_percent_of_strongest": null, "kinetic_energy_and_motion": "Sb 68%, S 18%"}, {"frequency_cm-1": 46, "symmetry": "Ag", "area_percent_of_strongest": null, "kinetic_energy_and_motion": "Sb 73%"}, {"frequency_cm-1": 59, "symmetry": "B3g", "area_percent_of_strongest": null, "kinetic_energy_and_motion": "Sb 85%"}, {"frequency_cm-1": 60, "symmetry": "B1g", "area_percent_of_strongest": null, "kinetic_energy_and_motion": "Sb 87%"}, {"frequency_cm-1": 77, "symmetry": "Ag", "area_percent_of_strongest": null, "kinetic_energy_and_motion": "Sb 61%, S 20%, As 18%"}, {"frequency_cm-1": 91, "symmetry": "B2g", "area_percent_of_strongest": null, "kinetic_energy_and_motion": "Sb 66%, S 25%"}, {"frequency_cm-1": 125, "symmetry": "B2g", "area_percent_of_strongest": null, "kinetic_energy_and_motion": "As 59%, S 21%, Sb 19%"}, {"frequency_cm-1": 128, "symmetry": "Ag", "area_percent_of_strongest": null, "kinetic_energy_and_motion": "As 61%, S 23%, Sb 15%"}, {"frequency_cm-1": 137, "symmetry": "Ag", "area_percent_of_strongest": null, "kinetic_energy_and_motion": "S 50%, As 45%"}, {"frequency_cm-1": 138, "symmetry": "B2g", "area_percent_of_strongest": null, "kinetic_energy_and_motion": "S 47%, As 44%"}, {"frequency_cm-1": 154, "symmetry": "B2g", "area_percent_of_strongest": null, "kinetic_energy_and_motion": "S 74%, As 20%"}, {"frequency_cm-1": 156, "symmetry": "Ag", "area_percent_of_strongest": null, "kinetic_energy_and_motion": "S 79%, Sb 15%"}, {"frequency_cm-1": 170, "symmetry": "B1g", "area_percent_of_strongest": null, "kinetic_energy_and_motion": "S 99%"}, {"frequency_cm-1": 172, "symmetry": "B3g", "area_percent_of_strongest": null, "kinetic_energy_and_motion": "S 99%"}, {"frequency_cm-1": 184, "symmetry": "Ag", "area_percent_of_strongest": null, "kinetic_energy_and_motion": "S 88%"}, {"frequency_cm-1": 186, "symmetry": "B2g", "area_percent_of_strongest": null, "kinetic_energy_and_motion": "S 92%"}, {"frequency_cm-1": 210, "symmetry": "B3g", "area_percent_of_strongest": null, "kinetic_energy_and_motion": "S 96%"}, {"frequency_cm-1": 211, "symmetry": "B1g", "area_percent_of_strongest": null, "kinetic_energy_and_motion": "S 95%"}, {"frequency_cm-1": 252, "symmetry": "B1g", "area_percent_of_strongest": null, "kinetic_energy_and_motion": "S 89%"}, {"frequency_cm-1": 252, "symmetry": "B3g", "area_percent_of_strongest": null, "kinetic_energy_and_motion": "S 89%"}, {"frequency_cm-1": 274, "symmetry": "B2g", "area_percent_of_strongest": null, "kinetic_energy_and_motion": "S 79%, As 19%; stretches As–S"}, {"frequency_cm-1": 279, "symmetry": "Ag", "area_percent_of_strongest": null, "kinetic_energy_and_motion": "S 76%, As 22%; stretches As–S"}, {"frequency_cm-1": 294, "symmetry": "Ag", "area_percent_of_strongest": null, "kinetic_energy_and_motion": "S 91%"}, {"frequency_cm-1": 299, "symmetry": "B2g", "area_percent_of_strongest": null, "kinetic_energy_and_motion": "S 90%"}, {"frequency_cm-1": 307, "symmetry": "Ag", "area_percent_of_strongest": null, "kinetic_energy_and_motion": "S 80%, Sb 15%"}, {"frequency_cm-1": 324, "symmetry": "B2g", "area_percent_of_strongest": null, "kinetic_energy_and_motion": "S 78%, Sb 19%"}, {"frequency_cm-1": 351, "symmetry": "Ag", "area_percent_of_strongest": null, "kinetic_energy_and_motion": "S 78%, As 19%; stretches As–S"}, {"frequency_cm-1": 352, "symmetry": "B2g", "area_percent_of_strongest": null, "kinetic_energy_and_motion": "S 75%, As 24%; stretches As–S"}], "optical_modes_by_where_symmetry_allows_them": {"Raman": "10Ag + 5B1g + 10B2g + 5B3g", "infrared": "9B1u + 4B2u + 9B3u", "neither Raman nor infrared": "5Au"}, "mean_electronic_permittivity": 11.0}, "structure": {"cell": {"a": 11.289, "b": 3.71, "c": 11.301}, "sites": [["Sb", "4c", 0.175, 0.25, 0.025], ["As", "4c", 0.0451, 0.25, 0.6256], ["S", "4c", 0.1185, 0.25, 0.4399], ["S", "4c", 0.3207, 0.25, 0.196], ["S", "4c", 0.4353, 0.25, 0.6268]], "relaxed_in": "r²SCAN+rVV10", "starting_structure": "a calculated one from the Alexandria database"}, "ground_state": {"method": "r²SCAN+rVV10", "program": "dft", "energy_above_hull_meV_per_atom": 36, "magnetic_order": "none"}, "notes_on_the_results": {"notes": ["Its lines under 50 cm⁻¹ aren't counted among the strongest, in the shares or in the efficiencies. They lie close to the laser's own line, and their areas go nearly as the inverse square of an unsure frequency. As calculated, and in percent of the strongest line above 50 cm⁻¹, those areas are 169 at 33, 65 at 36, 15 at 43 and 68 at 46 cm⁻¹.", "By the unsettled areas, the line of largest area above 50 cm⁻¹, at 307 cm⁻¹ and of symmetry Ag, has an efficiency of 19079 × 10⁻⁹ per cm and steradian, and 32% of the area of all the lines above 50 cm⁻¹. Together, they have 59835 × 10⁻⁹ per cm and steradian.", "No strongest line or area counts as a value, since the structure is unstable as calculated.", "In the vibration at 307 cm⁻¹, with the largest move of an atom taken as 0.1 Å, the first-order changes of length include 0.00 to +0.06 Å for As–S (2.26 to 2.52 Å long, and changing most at 2.26) and −0.01 to +0.08 Å for Sb–S (2.51 to 2.54 Å long, and changing most at 2.51).", "For the three strongest lines above 50 cm⁻¹ by the unsettled areas, the sites with at least 15% of the kinetic energy are: S3 (66%) and Sb (15%) in the Ag line at 307 cm⁻¹; Sb (87%) in the B1g line at 60 cm⁻¹; S2 (72%) and S1 (18%) in the Ag line at 294 cm⁻¹. An element's sites are numbered in the structure's order.", "With a least direct gap of only 1.66 eV in r²SCAN+rVV10, the Raman strengths are rough, and in our test a gap of 1.2 eV gave ZnO the wrong strongest line. They grow fast as a gap narrows, so any error in the gap shows in them, and a laser of 2.33 eV that is near the real gap, or above it, gives other strengths, by resonance.", "An imaginary frequency means that in r²SCAN+rVV10 the crystal would distort along that vibration. Moving the atoms along the vibration at 50i cm⁻¹ would lower the space group to P2_12_12_1.", "An imaginary mode, Au at 50i cm⁻¹, isn't Raman-active, and so isn't among the lines.", "Its harmonic spectrum, by frozen waves, has a mode of 58i cm⁻¹ at q = (0, 1/2, 1/2), so the crystal may distort at 0 K, and all of this is for the undistorted structure."]}, "run_times": {"this_property": ["r²SCAN+rVV10 finite-difference Γ-point phonons with their ground state (20 atoms, 32 k-points): 1.9 min on 16 vCPUs (AMD EPYC).", "r²SCAN DFPT permittivity and Born charges with their ground state (20 atoms, 32 k-points, further k-points of its own for the field's response): 3.2 min on 4 vCPUs (Intel Xeon 6975P-C).", "r²SCAN DFPT Raman tensors and χ⁽²⁾ with their ground state (20 atoms, 24 k-points, 160-point k-mesh for the density and further k-points of its own for the field's response): 6.9 min on 16 vCPUs (AMD EPYC).", "Together these used 2.5 vCPU-hours."]}}